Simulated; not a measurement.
{"formula": "YAgPb", "space_group": "P-62m", "property": "electric field gradients and quadrupole couplings", "method": {"name": "r²SCAN", "program": "dft", "known_error": "In our tests on 74 crystals, 83 quadrupole couplings of various elements lay typically 10% from the measured ones, and within 25% four times in five, though small ones can be far off."}, "notes": ["The gradients are for atoms at rest. Vzz is the tensor's principal value of largest size. A site's number counts its element's sites in the structure's order.", "Spin–orbit coupling is left out, which can move the gradients at and beside Pb. In our tests it moved some heavy elements' by next to nothing, and Bi's in Bi₂Se₃ by over half.", "We haven't compared a gradient at Pb1 and Pb2 with measurement, so the known error doesn't cover it.", "The remaining notes are on the crystal's structure and ground state.", "A real form can lie above another if it is made at high pressure or temperature. DFT can also misrank two forms, as r²SCAN puts rutile above anatase, and hcp Co above bcc."], "caution": "Some of these results are doubtful; see the notes after them.", "values": {"sites": {"Y": {"Vzz_1e21_V_per_m2": 3.36, "asymmetry": 0.79}, "Ag": {"Vzz_1e21_V_per_m2": -0.83, "asymmetry": 0.13, "Vzz_axis": "at right angles to c"}, "Pb1": {"Vzz_1e21_V_per_m2": 9.56, "asymmetry": 0.0}, "Pb2": {"Vzz_1e21_V_per_m2": -22.3, "asymmetry": 0.0}}}, "structure": {"cell": {"a": 7.527, "c": 4.513}, "sites": [["Y", "3f", 0.4241, 0, 0], ["Ag", "3g", 0.7527, 0, 0.5], ["Pb", "1a", 0, 0, 0], ["Pb", "2d", "1/3", "2/3", 0.5]], "relaxed_in": "r²SCAN", "starting_structure": "a calculated one from the Materials Project"}, "ground_state": {"method": "r²SCAN", "program": "dft", "energy_above_hull_meV_per_atom": 20, "magnetic_order": "none"}, "notes_on_the_results": {"notes": ["Among the atoms of Ag, Vzz lies along 3 different directions.", "By Löwdin's projections, Ag's d orbitals hold 9.81 electrons, and dxy + dx²−y² − (dxz + dyz)/2 − dz² is −0.01, with z along the axis of Vzz. These counts move charge from anions to cations, so they compare only between sites with like neighbours, and to about 0.03 electron. A positive imbalance makes Vzz more positive, but uneven p orbitals, which aren't counted, often outweigh it.", "At Y, Pb1 and Pb2, a coarser mesh of k-points may change the gradient by up to a quarter, or by 0.04 × 10²¹ V/m² where it is small.", "The remaining notes are on the crystal's structure and ground state.", "The crystal lies 20 meV per atom above another structure of this formula, one built by analogy with a form of TbAgPb, in space group P6_3mc."]}, "run_times": {"this_property": ["r²SCAN single point with electric field gradients (9 atoms, 2,178 k-points): 21 s on 16 vCPUs (AMD EPYC).", "r²SCAN single point with electric field gradients (9 atoms, 1,134 k-points): 46 s on 4 vCPUs (AMD EPYC).", "r²SCAN single point (9 atoms, 539 k-points): 35 s on 4 vCPUs (AMD EPYC).", "Together these used 11 vCPU-minutes."]}}